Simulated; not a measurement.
{"formula": "AgPb2Cl6", "space_group": "P4_2/mnm", "property": "Bader charges", "method": {"name": "r²SCAN+rVV10, with Bader's analysis of the density", "program": "our DFT code", "known_error": "In our tests on over 100 crystals, our DFT code's and VASP's mean charges of an element differed by 0.01 e in the median, and by about 0.3 e at most, in perchlorates, where our DFT code's match a calculation with all the electrons."}, "notes": ["A Bader charge is not an oxidation state: in a salt it's usually smaller, and in an alloy it also counts how the atoms share the space.", "Our own script averages the atoms' charges, and gives any maximum of the density on a bond between two like atoms of a non-metal or metalloid to those atoms.", "Electrons between the atoms, as in an electride, count as an atom's unless the density has a maximum there.", "The values leave out spin–orbit coupling."], "caution": "The crystal's structure or ground state is in some doubt; see the notes after the results.", "structure": {"cell": {"a": 6.487, "c": 12.448}, "sites": [["Ag", "2a", 0, 0, 0], ["Pb", "4e", 0, 0, 0.3331], ["Cl", "4f", 0.2938, 0.2938, 0], ["Cl", "8j", 0.3048, 0.3048, 0.3488]], "relaxed_in": "r²SCAN+rVV10", "starting_structure": "a calculated one from the Alexandria database"}, "values": {"mean_charges_e": {"Ag": 0.79, "Pb": 1.37, "Cl": -0.59}, "mean_basin_volumes_Å3": {"Ag": 17.3, "Pb": 23.5, "Cl": 32.7}}, "ground_state": {"method": "r²SCAN+rVV10", "program": "our DFT code", "energy_above_hull_meV_per_atom": 86, "magnetic_order": "none"}, "notes_on_the_results": {"notes": ["The remaining notes are on the crystal's structure and ground state.", "In our runs, under 1% of the halogen-rich crystals that began from a measured structure were metals without moments. So the real crystal may distort, split its valences or take moments, and have a gap, though HSE06 seldom opened one in such a metal's own structure."]}, "run_times": {"this_property": ["Our DFT code, r²SCAN+rVV10 single point with Bader charges (18 atoms, 192 k-points): 22 s on 16 vCPUs (Intel Xeon)."]}}